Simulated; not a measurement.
{"formula": "Rb6Au2O", "space_group": "P2_1/c", "property": "Mössbauer parameters", "of": {"nucleus": "197Au"}, "method": {"name": "r²SCAN", "program": "dft", "known_error": "Those of linear gold(I) were 11 to 38% too small, and those of square-planar gold(III) up to 1.9 mm/s off, most of all where the measured one is near zero. These runs use the DFT code's usual PAW data, as the ground state did."}, "notes": ["The hyperfine field rests on the calculated magnetic order, leaves out its orbital and dipolar parts, which can be as large, and isn't given as a value. It has hardly been tested at this nucleus, and may be several times off.", "Spin–orbit coupling is left out, which can move the gradients at and beside Au. In our tests it moved some heavy elements' by next to nothing, and Bi's in Bi₂Se₃ by over half.", "The gradients are those of the magnetic state, whose order, uneven filling of the orbitals or slight distortion can give a site a gradient or an asymmetry that the structure's symmetry forbids.", "The line was fitted to shifts from −1.47 to +2.45 mm/s, so one outside that range may be further off."], "caution": "The crystal's structure or ground state is in some doubt; see the notes after the results.", "values": {"sites": {"Au": {"isomer_shift_mm_per_s": null, "quadrupole_splitting_mm_per_s": 0.51, "Vzz_1e21_V_per_m2": 4.8, "asymmetry": 0.14, "Vzz_axis": "at 16° to its shortest bond (to Rb)", "contact_hyperfine_field_T": null}}}, "structure": {"cell": {"a": 7.877, "b": 8.805, "c": 13.446, "beta": 124.36}, "sites": [["Rb", "4e", 0.1353, 0.029, 0.2347], ["Rb", "4e", 0.2014, 0.7219, 0.0517], ["Rb", "4e", 0.3363, 0.1556, 0.0478], ["Au", "4e", 0.2885, 0.0949, 0.7497], ["O", "2a", 0, 0, 0]], "relaxed_in": "r²SCAN", "starting_structure": "a calculated one from the Alexandria database"}, "ground_state": {"method": "r²SCAN", "program": "dft", "energy_above_hull_meV_per_atom": 19, "magnetic_order": "ferromagnetic", "kind_of_order_is_decided_in_this_method": false}, "notes_on_the_results": {"notes": ["The parameters are for atoms at rest. Velocities are for the γ ray of 77.3 keV. The splitting has the sign of eQVzz, for the ground level's tabulated quadrupole moment Q of +547 mb (Stone, IAEA, INDC(NDS)-0833, 2021).", "At Au the isomer shift comes out as +7.41 mm/s.", "At Au the calculation gives a contact hyperfine field of +30.6 T, counted as positive along the crystal's net spin moment.", "By Löwdin's projections in the DFT code, Au's d orbitals hold 9.95 electrons, and dxy + dx²−y² − (dxz + dyz)/2 − dz² is 0.00, with z along the axis of Vzz. These counts move charge from anions to cations, so they compare only between sites with like neighbours, and to about 0.03 electron. A positive imbalance makes Vzz more positive, but uneven p orbitals, which aren't counted, often outweigh it.", "The isomer shift is against a source in Pt, from the density at the nucleus by a straight line that is fitted to the measured shifts of 12 sites. It misses those by nearly a fifth of their range, so the shift isn't given as a value.", "The remaining notes are on the crystal's structure and ground state.", "The magnetic order is undecided, since no order with opposed spins was tried. DFT often gives a metal weak moments that the real one lacks, so this one's may not be real."]}, "run_times": {"this_property": ["r²SCAN single point with electric field gradients (18 atoms, 252 k-points, spin-polarised): 2.4 min on 16 vCPUs (Intel Xeon).", "r²SCAN single point with electric field gradients on a coarser k-mesh as a check (18 atoms, 120 k-points, spin-polarised): 88 s on 16 vCPUs (Intel Xeon).", "r²SCAN single point (18 atoms, 120 k-points, spin-polarised): 4.7 min on 16 vCPUs (Intel Xeon).", "Together these used 2.3 vCPU-hours."]}}